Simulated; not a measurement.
{"series": "A film of a tetragonal (P4mm) perovskite-type crystal (001), 17 cation planes thick, ending in AO, at −2% strain, between Pt(001) electrodes", "what_changes": "the film", "about": "These values are gathered from the members' own records, and the series may have further members that aren't given here. A pair of members is compared in the methods that have both. The methods disagree on it if two put it in opposite orders, each by more than any stated margin, and it's otherwise too close to tell if one is within that margin. Signs are counted likewise. A percentage is null where the mean size is within the margin. Agreement between methods doesn't show that they're right.", "quantities": [{"quantity": "the electron barrier at the top electrode, with the polarisation pointing towards it, with HSE06's band edges, in eV", "methods_and_checks": ["Each is a shorted, periodic stack at 0 K, relaxed in r²SCAN+rVV10 in VASP from one domain, with interfaces that the learned potential PET-MAD proposed. The other methods are single points on that structure. The electrodes are strained onto the film, by amounts and in cells that can differ between members. An alloy is one ordered arrangement. A stack with an electrode of pure Fe, Co or Ni has collinear spin, and any other has no spin, even if it's magnetic. A barrier is the distance from the Fermi level to the film's band edge, extrapolated to its outermost cations along the straight line of the electrostatic potential at its middle's atoms, whose slope is the field. In a polar (001) fluorite that line is fitted with a tail from each face, which falls to 31% a plane, so its field is the one that the middle would have without the faces' distortions. The values with HSE06's edges are r²SCAN+rVV10's, moved by HSE06's shift of the edge in the film's bulk, so for one bulk their changes are r²SCAN+rVV10's own. These ideal interfaces miss our marks against measured ones, which are rough, oxidised and full of defects. Our 52 barriers with HSE06's edges are a mean of 0.6 eV (28%) off, counting three that we couldn't calculate as wholly wrong, and their changes between electrodes 0.47 eV (94%), with 71% of signs right. In GaN the Fermi level always came out too near the valence band, by up to 1.2 eV. In our own tests, HSE06 in the whole stack differed from its edges alone by a mean of 0.15 eV, and by up to 0.7 (25%). An electrode twice as thick moved two stacks' barriers by up to 0.07 eV (3%), and Quantum ESPRESSO matched VASP's PBEsol barriers to a mean of 0.01 eV (under 1%). Faces of nearly the same energy can have very different barriers, and the search can miss a lower one. Between HfO₂, Hf₀.₅Zr₀.₅O₂ and ZrO₂ on one electrode, beyond the usual shift between those films, 30% of the barriers differed by over 0.25 eV (14% of their mean), and the worst by 2.5 eV, which can reverse the change on switching. So such a difference may come from the face that was found, and not from the film or electrode."], "members": [{"member": "BaTiO₃", "note": "Its cell has 15 Å², with an electrode strained by up to 1%. It has doubts on a band edge that may pin a lower method.", "HSE06's edges on r²SCAN+rVV10's line-up": 1.3}, {"member": "PbTiO₃", "note": "Its cell has 14 Å², with an electrode strained by up to 3%.", "HSE06's edges on r²SCAN+rVV10's line-up": 1.45}]}, {"quantity": "the electron barrier at the top electrode, with the polarisation pointing towards it, in eV", "methods_and_checks": ["Each is a shorted, periodic stack at 0 K, relaxed in r²SCAN+rVV10 in VASP from one domain, with interfaces that the learned potential PET-MAD proposed. The other methods are single points on that structure. The electrodes are strained onto the film, by amounts and in cells that can differ between members. An alloy is one ordered arrangement. A stack with an electrode of pure Fe, Co or Ni has collinear spin, and any other has no spin, even if it's magnetic. A barrier is the distance from the Fermi level to the film's band edge, extrapolated to its outermost cations along the straight line of the electrostatic potential at its middle's atoms, whose slope is the field. In a polar (001) fluorite that line is fitted with a tail from each face, which falls to 31% a plane, so its field is the one that the middle would have without the faces' distortions. These ideal interfaces miss our marks against measured ones, which are rough, oxidised and full of defects. Our 52 barriers with HSE06's edges are a mean of 0.6 eV (28%) off, counting three that we couldn't calculate as wholly wrong, and their changes between electrodes 0.47 eV (94%), with 71% of signs right. In GaN the Fermi level always came out too near the valence band, by up to 1.2 eV. In our own tests, HSE06 in the whole stack differed from its edges alone by a mean of 0.15 eV, and by up to 0.7 (25%). An electrode twice as thick moved two stacks' barriers by up to 0.07 eV (3%), and Quantum ESPRESSO matched VASP's PBEsol barriers to a mean of 0.01 eV (under 1%). Faces of nearly the same energy can have very different barriers, and the search can miss a lower one. Between HfO₂, Hf₀.₅Zr₀.₅O₂ and ZrO₂ on one electrode, beyond the usual shift between those films, 30% of the barriers differed by over 0.25 eV (14% of their mean), and the worst by 2.5 eV, which can reverse the change on switching. So such a difference may come from the face that was found, and not from the film or electrode."], "members": [{"member": "BaTiO₃", "note": "Its cell has 15 Å², with an electrode strained by up to 1%. It has doubts on a band edge that may pin a lower method.", "r²SCAN+rVV10": 0.9, "PBEsol": 0.72, "LDA": 0.63, "RPBE": 0.74, "TASK": 1.07}, {"member": "PbTiO₃", "note": "Its cell has 14 Å², with an electrode strained by up to 3%.", "r²SCAN+rVV10": 0.9, "PBEsol": 0.73, "LDA": 0.65, "RPBE": 0.73, "TASK": 1.05}], "agreement": {"margin": 0.05, "all methods": {"on_each_member's_sign": {"agree": 2, "disagree": 0}, "on_each_pair's_order": {"agree": 0, "disagree": 0, "too_close_to_tell": 1}}, "PBEsol against r²SCAN+rVV10": {"on_each_member's_sign": {"agree": 2, "disagree": 0}, "on_each_pair's_order": {"agree": 0, "disagree": 0, "too_close_to_tell": 1}, "mean_difference": -0.175, "mean_absolute_difference_as_percent_of_the_mean_size": 19.4, "mean_absolute_difference_in_changes_between_members_as_percent_of_their_mean_size": null}, "LDA against r²SCAN+rVV10": {"on_each_member's_sign": {"agree": 2, "disagree": 0}, "on_each_pair's_order": {"agree": 0, "disagree": 0, "too_close_to_tell": 1}, "mean_difference": -0.26, "mean_absolute_difference_as_percent_of_the_mean_size": 28.9, "mean_absolute_difference_in_changes_between_members_as_percent_of_their_mean_size": null}, "RPBE against r²SCAN+rVV10": {"on_each_member's_sign": {"agree": 2, "disagree": 0}, "on_each_pair's_order": {"agree": 0, "disagree": 0, "too_close_to_tell": 1}, "mean_difference": -0.165, "mean_absolute_difference_as_percent_of_the_mean_size": 18.3, "mean_absolute_difference_in_changes_between_members_as_percent_of_their_mean_size": null}, "TASK against r²SCAN+rVV10": {"on_each_member's_sign": {"agree": 2, "disagree": 0}, "on_each_pair's_order": {"agree": 0, "disagree": 0, "too_close_to_tell": 1}, "mean_difference": 0.16, "mean_absolute_difference_as_percent_of_the_mean_size": 17.8, "mean_absolute_difference_in_changes_between_members_as_percent_of_their_mean_size": null}}}, {"quantity": "the electron barrier at the top electrode, with the polarisation pointing away from it, with HSE06's band edges, in eV", "methods_and_checks": ["Each is a shorted, periodic stack at 0 K, relaxed in r²SCAN+rVV10 in VASP from one domain, with interfaces that the learned potential PET-MAD proposed. The other methods are single points on that structure. The electrodes are strained onto the film, by amounts and in cells that can differ between members. An alloy is one ordered arrangement. A stack with an electrode of pure Fe, Co or Ni has collinear spin, and any other has no spin, even if it's magnetic. A barrier is the distance from the Fermi level to the film's band edge, extrapolated to its outermost cations along the straight line of the electrostatic potential at its middle's atoms, whose slope is the field. In a polar (001) fluorite that line is fitted with a tail from each face, which falls to 31% a plane, so its field is the one that the middle would have without the faces' distortions. The values with HSE06's edges are r²SCAN+rVV10's, moved by HSE06's shift of the edge in the film's bulk, so for one bulk their changes are r²SCAN+rVV10's own. These ideal interfaces miss our marks against measured ones, which are rough, oxidised and full of defects. Our 52 barriers with HSE06's edges are a mean of 0.6 eV (28%) off, counting three that we couldn't calculate as wholly wrong, and their changes between electrodes 0.47 eV (94%), with 71% of signs right. In GaN the Fermi level always came out too near the valence band, by up to 1.2 eV. In our own tests, HSE06 in the whole stack differed from its edges alone by a mean of 0.15 eV, and by up to 0.7 (25%). An electrode twice as thick moved two stacks' barriers by up to 0.07 eV (3%), and Quantum ESPRESSO matched VASP's PBEsol barriers to a mean of 0.01 eV (under 1%). Faces of nearly the same energy can have very different barriers, and the search can miss a lower one. Between HfO₂, Hf₀.₅Zr₀.₅O₂ and ZrO₂ on one electrode, beyond the usual shift between those films, 30% of the barriers differed by over 0.25 eV (14% of their mean), and the worst by 2.5 eV, which can reverse the change on switching. So such a difference may come from the face that was found, and not from the film or electrode."], "members": [{"member": "BaTiO₃", "note": "Its cell has 15 Å², with an electrode strained by up to 1%. It has doubts on a band edge that may pin a lower method.", "HSE06's edges on r²SCAN+rVV10's line-up": 0.83}, {"member": "PbTiO₃", "note": "Its cell has 14 Å², with an electrode strained by up to 3%.", "HSE06's edges on r²SCAN+rVV10's line-up": 2.11}]}, {"quantity": "the electron barrier at the top electrode, with the polarisation pointing away from it, in eV", "methods_and_checks": ["Each is a shorted, periodic stack at 0 K, relaxed in r²SCAN+rVV10 in VASP from one domain, with interfaces that the learned potential PET-MAD proposed. The other methods are single points on that structure. The electrodes are strained onto the film, by amounts and in cells that can differ between members. An alloy is one ordered arrangement. A stack with an electrode of pure Fe, Co or Ni has collinear spin, and any other has no spin, even if it's magnetic. A barrier is the distance from the Fermi level to the film's band edge, extrapolated to its outermost cations along the straight line of the electrostatic potential at its middle's atoms, whose slope is the field. In a polar (001) fluorite that line is fitted with a tail from each face, which falls to 31% a plane, so its field is the one that the middle would have without the faces' distortions. These ideal interfaces miss our marks against measured ones, which are rough, oxidised and full of defects. Our 52 barriers with HSE06's edges are a mean of 0.6 eV (28%) off, counting three that we couldn't calculate as wholly wrong, and their changes between electrodes 0.47 eV (94%), with 71% of signs right. In GaN the Fermi level always came out too near the valence band, by up to 1.2 eV. In our own tests, HSE06 in the whole stack differed from its edges alone by a mean of 0.15 eV, and by up to 0.7 (25%). An electrode twice as thick moved two stacks' barriers by up to 0.07 eV (3%), and Quantum ESPRESSO matched VASP's PBEsol barriers to a mean of 0.01 eV (under 1%). Faces of nearly the same energy can have very different barriers, and the search can miss a lower one. Between HfO₂, Hf₀.₅Zr₀.₅O₂ and ZrO₂ on one electrode, beyond the usual shift between those films, 30% of the barriers differed by over 0.25 eV (14% of their mean), and the worst by 2.5 eV, which can reverse the change on switching. So such a difference may come from the face that was found, and not from the film or electrode."], "members": [{"member": "BaTiO₃", "note": "Its cell has 15 Å², with an electrode strained by up to 1%. It has doubts on a band edge that may pin a lower method.", "r²SCAN+rVV10": 0.43, "PBEsol": 0.29, "LDA": 0.24, "RPBE": 0.33, "TASK": 0.58}, {"member": "PbTiO₃", "note": "Its cell has 14 Å², with an electrode strained by up to 3%.", "r²SCAN+rVV10": 1.55, "PBEsol": 1.32, "LDA": 1.27, "RPBE": 1.36, "TASK": 1.88}], "agreement": {"margin": 0.05, "all methods": {"on_each_member's_sign": {"agree": 2, "disagree": 0}, "on_each_pair's_order": {"agree": 1, "disagree": 0}}, "PBEsol against r²SCAN+rVV10": {"on_each_member's_sign": {"agree": 2, "disagree": 0}, "on_each_pair's_order": {"agree": 1, "disagree": 0}, "mean_difference": -0.185, "mean_absolute_difference_as_percent_of_the_mean_size": 18.7, "mean_absolute_difference_in_changes_between_members_as_percent_of_their_mean_size": 8.0}, "LDA against r²SCAN+rVV10": {"on_each_member's_sign": {"agree": 2, "disagree": 0}, "on_each_pair's_order": {"agree": 1, "disagree": 0}, "mean_difference": -0.235, "mean_absolute_difference_as_percent_of_the_mean_size": 23.7, "mean_absolute_difference_in_changes_between_members_as_percent_of_their_mean_size": 8.0}, "RPBE against r²SCAN+rVV10": {"on_each_member's_sign": {"agree": 2, "disagree": 0}, "on_each_pair's_order": {"agree": 1, "disagree": 0}, "mean_difference": -0.145, "mean_absolute_difference_as_percent_of_the_mean_size": 14.6, "mean_absolute_difference_in_changes_between_members_as_percent_of_their_mean_size": 8.0}, "TASK against r²SCAN+rVV10": {"on_each_member's_sign": {"agree": 2, "disagree": 0}, "on_each_pair's_order": {"agree": 1, "disagree": 0}, "mean_difference": 0.24, "mean_absolute_difference_as_percent_of_the_mean_size": 24.2, "mean_absolute_difference_in_changes_between_members_as_percent_of_their_mean_size": 16.1}}}, {"quantity": "the upward polarisation in the film's middle, as a share of the bulk's at the same strain, after relaxing from the upward state", "methods_and_checks": ["Each is a shorted, periodic stack at 0 K, relaxed in r²SCAN+rVV10 in VASP from one domain, with interfaces that the learned potential PET-MAD proposed. The other methods are single points on that structure. The electrodes are strained onto the film, by amounts and in cells that can differ between members. An alloy is one ordered arrangement. A stack with an electrode of pure Fe, Co or Ni has collinear spin, and any other has no spin, even if it's magnetic. The barriers' changes on switching also miss our mark. Eight are a mean of 0.7 eV (130%) from measured ones, which is worse than guessing no change. SrRuO₃'s screening length on BaTiO₃ is 2.1 and 3.4 times two measured ones. An electrode twice as thick moved two stacks' changes by 0.05 eV (14 and 10%). Faces of nearly the same energy can have very different barriers, and the search can miss a lower one. Between HfO₂, Hf₀.₅Zr₀.₅O₂ and ZrO₂ on one electrode, beyond the usual shift between those films, 30% of the barriers differed by over 0.25 eV (14% of their mean), and the worst by 2.5 eV, which can reverse the change on switching. So such a difference may come from the face that was found, and not from the film or electrode."], "members": [{"member": "BaTiO₃", "note": "Its cell has 15 Å², with an electrode strained by up to 1%. It has doubts on a band edge that may pin a lower method.", "r²SCAN+rVV10": 1.07}, {"member": "PbTiO₃", "note": "Its cell has 14 Å², with an electrode strained by up to 3%.", "r²SCAN+rVV10": 0.96}]}, {"quantity": "the top electrode's electron barrier with the polarisation pointing away from it, less that with it pointing towards it, in eV", "methods_and_checks": ["Each is a shorted, periodic stack at 0 K, relaxed in r²SCAN+rVV10 in VASP from one domain, with interfaces that the learned potential PET-MAD proposed. The other methods are single points on that structure. The electrodes are strained onto the film, by amounts and in cells that can differ between members. An alloy is one ordered arrangement. A stack with an electrode of pure Fe, Co or Ni has collinear spin, and any other has no spin, even if it's magnetic. A barrier is the distance from the Fermi level to the film's band edge, extrapolated to its outermost cations along the straight line of the electrostatic potential at its middle's atoms, whose slope is the field. In a polar (001) fluorite that line is fitted with a tail from each face, which falls to 31% a plane, so its field is the one that the middle would have without the faces' distortions. A cubic electrode on a perovskite starts from one registry in both polarities, and otherwise each polarity has its own lowest interfaces. A change in their bonding can outweigh the imperfect screening, and reverse the sign. The barriers' changes on switching also miss our mark. Eight are a mean of 0.7 eV (130%) from measured ones, which is worse than guessing no change. SrRuO₃'s screening length on BaTiO₃ is 2.1 and 3.4 times two measured ones. An electrode twice as thick moved two stacks' changes by 0.05 eV (14 and 10%). Faces of nearly the same energy can have very different barriers, and the search can miss a lower one. Between HfO₂, Hf₀.₅Zr₀.₅O₂ and ZrO₂ on one electrode, beyond the usual shift between those films, 30% of the barriers differed by over 0.25 eV (14% of their mean), and the worst by 2.5 eV, which can reverse the change on switching. So such a difference may come from the face that was found, and not from the film or electrode."], "members": [{"member": "BaTiO₃", "note": "Its cell has 15 Å², with an electrode strained by up to 1%. It has doubts on a band edge that may pin a lower method.", "r²SCAN+rVV10": -0.46, "PBEsol": -0.43, "LDA": -0.39, "RPBE": -0.41, "TASK": -0.49}, {"member": "PbTiO₃", "note": "Its cell has 14 Å², with an electrode strained by up to 3%.", "r²SCAN+rVV10": 0.66, "PBEsol": 0.59, "LDA": 0.62, "RPBE": 0.64, "TASK": 0.83}], "agreement": {"margin": 0.05, "all methods": {"on_each_member's_sign": {"agree": 2, "disagree": 0}, "on_each_pair's_order": {"agree": 1, "disagree": 0}}, "PBEsol against r²SCAN+rVV10": {"on_each_member's_sign": {"agree": 2, "disagree": 0}, "on_each_pair's_order": {"agree": 1, "disagree": 0}, "mean_difference": -0.02, "mean_absolute_difference_as_percent_of_the_mean_size": 8.9, "mean_absolute_difference_in_changes_between_members_as_percent_of_their_mean_size": 8.9}, "LDA against r²SCAN+rVV10": {"on_each_member's_sign": {"agree": 2, "disagree": 0}, "on_each_pair's_order": {"agree": 1, "disagree": 0}, "mean_difference": 0.015, "mean_absolute_difference_as_percent_of_the_mean_size": 9.8, "mean_absolute_difference_in_changes_between_members_as_percent_of_their_mean_size": 9.8}, "RPBE against r²SCAN+rVV10": {"on_each_member's_sign": {"agree": 2, "disagree": 0}, "on_each_pair's_order": {"agree": 1, "disagree": 0}, "mean_difference": 0.015, "mean_absolute_difference_as_percent_of_the_mean_size": 6.3, "mean_absolute_difference_in_changes_between_members_as_percent_of_their_mean_size": 6.3}, "TASK against r²SCAN+rVV10": {"on_each_member's_sign": {"agree": 2, "disagree": 0}, "on_each_pair's_order": {"agree": 1, "disagree": 0}, "mean_difference": 0.07, "mean_absolute_difference_as_percent_of_the_mean_size": 17.9, "mean_absolute_difference_in_changes_between_members_as_percent_of_their_mean_size": 17.9}}}, {"quantity": "the top electrode's effective screening length, in Å", "methods_and_checks": ["Each is a shorted, periodic stack at 0 K, relaxed in r²SCAN+rVV10 in VASP from one domain, with interfaces that the learned potential PET-MAD proposed. The other methods are single points on that structure. The electrodes are strained onto the film, by amounts and in cells that can differ between members. An alloy is one ordered arrangement. A stack with an electrode of pure Fe, Co or Ni has collinear spin, and any other has no spin, even if it's magnetic. A barrier is the distance from the Fermi level to the film's band edge, extrapolated to its outermost cations along the straight line of the electrostatic potential at its middle's atoms, whose slope is the field. In a polar (001) fluorite that line is fitted with a tail from each face, which falls to 31% a plane, so its field is the one that the middle would have without the faces' distortions. The effective screening length is ε₀ times the barrier's change on switching, over the displacement field's. A cubic electrode on a perovskite starts from one registry in both polarities, and otherwise each polarity has its own lowest interfaces. A change in their bonding can outweigh the imperfect screening, and reverse the sign. The barriers' changes on switching also miss our mark. Eight are a mean of 0.7 eV (130%) from measured ones, which is worse than guessing no change. SrRuO₃'s screening length on BaTiO₃ is 2.1 and 3.4 times two measured ones. An electrode twice as thick moved two stacks' changes by 0.05 eV (14 and 10%). Faces of nearly the same energy can have very different barriers, and the search can miss a lower one. Between HfO₂, Hf₀.₅Zr₀.₅O₂ and ZrO₂ on one electrode, beyond the usual shift between those films, 30% of the barriers differed by over 0.25 eV (14% of their mean), and the worst by 2.5 eV, which can reverse the change on switching. So such a difference may come from the face that was found, and not from the film or electrode."], "members": [{"member": "BaTiO₃", "note": "Its cell has 15 Å², with an electrode strained by up to 1%. It has doubts on a band edge that may pin a lower method.", "r²SCAN+rVV10": -0.042}, {"member": "PbTiO₃", "note": "Its cell has 14 Å², with an electrode strained by up to 3%.", "r²SCAN+rVV10": 0.028}]}, {"quantity": "the field along the polarisation, in MV/cm", "methods_and_checks": ["Each is a shorted, periodic stack at 0 K, relaxed in r²SCAN+rVV10 in VASP from one domain, with interfaces that the learned potential PET-MAD proposed. The other methods are single points on that structure. The electrodes are strained onto the film, by amounts and in cells that can differ between members. An alloy is one ordered arrangement. A stack with an electrode of pure Fe, Co or Ni has collinear spin, and any other has no spin, even if it's magnetic. A barrier is the distance from the Fermi level to the film's band edge, extrapolated to its outermost cations along the straight line of the electrostatic potential at its middle's atoms, whose slope is the field. In a polar (001) fluorite that line is fitted with a tail from each face, which falls to 31% a plane, so its field is the one that the middle would have without the faces' distortions. A cubic electrode on a perovskite starts from one registry in both polarities, and otherwise each polarity has its own lowest interfaces. A change in their bonding can outweigh the imperfect screening, and reverse the sign. The barriers' changes on switching also miss our mark. Eight are a mean of 0.7 eV (130%) from measured ones, which is worse than guessing no change. SrRuO₃'s screening length on BaTiO₃ is 2.1 and 3.4 times two measured ones. An electrode twice as thick moved two stacks' changes by 0.05 eV (14 and 10%). Faces of nearly the same energy can have very different barriers, and the search can miss a lower one. Between HfO₂, Hf₀.₅Zr₀.₅O₂ and ZrO₂ on one electrode, beyond the usual shift between those films, 30% of the barriers differed by over 0.25 eV (14% of their mean), and the worst by 2.5 eV, which can reverse the change on switching. So such a difference may come from the face that was found, and not from the film or electrode."], "members": [{"member": "BaTiO₃", "note": "Its cell has 15 Å², with an electrode strained by up to 1%. It has doubts on a band edge that may pin a lower method.", "r²SCAN+rVV10": 1.38, "PBEsol": 1.28, "LDA": 1.15, "RPBE": 1.22, "TASK": 1.44}, {"member": "PbTiO₃", "note": "Its cell has 14 Å², with an electrode strained by up to 3%.", "r²SCAN+rVV10": -1.86, "PBEsol": -1.68, "LDA": -1.75, "RPBE": -1.8, "TASK": -2.35}], "agreement": {"margin": 0.3, "all methods": {"on_each_member's_sign": {"agree": 2, "disagree": 0}, "on_each_pair's_order": {"agree": 1, "disagree": 0}}, "PBEsol against r²SCAN+rVV10": {"on_each_member's_sign": {"agree": 2, "disagree": 0}, "on_each_pair's_order": {"agree": 1, "disagree": 0}, "mean_difference": 0.04, "mean_absolute_difference_as_percent_of_the_mean_size": 8.6, "mean_absolute_difference_in_changes_between_members_as_percent_of_their_mean_size": 8.6}, "LDA against r²SCAN+rVV10": {"on_each_member's_sign": {"agree": 2, "disagree": 0}, "on_each_pair's_order": {"agree": 1, "disagree": 0}, "mean_difference": -0.06, "mean_absolute_difference_as_percent_of_the_mean_size": 10.5, "mean_absolute_difference_in_changes_between_members_as_percent_of_their_mean_size": 10.5}, "RPBE against r²SCAN+rVV10": {"on_each_member's_sign": {"agree": 2, "disagree": 0}, "on_each_pair's_order": {"agree": 1, "disagree": 0}, "mean_difference": -0.05, "mean_absolute_difference_as_percent_of_the_mean_size": 6.8, "mean_absolute_difference_in_changes_between_members_as_percent_of_their_mean_size": 6.8}, "TASK against r²SCAN+rVV10": {"on_each_member's_sign": {"agree": 2, "disagree": 0}, "on_each_pair's_order": {"agree": 1, "disagree": 0}, "mean_difference": -0.215, "mean_absolute_difference_as_percent_of_the_mean_size": 17.0, "mean_absolute_difference_in_changes_between_members_as_percent_of_their_mean_size": 17.0}}}]}